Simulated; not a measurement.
{"material": "amorphous SiO₂/largely crystalline HfO₂ with an oxide layer of Tl, at 10.9×10¹⁴ cations/cm²", "family": "thinner and thicker dipole layers between amorphous silica and largely crystalline hafnia", "design": {"dopant": "Tl", "codopant": null, "share": 50, "cations": 12}, "added_cations_1e14_per_cm2": {"Tl": 10.88}, "method": "Learned potentials made this structure. NEP89 quenched the two films, and PET-MAD relaxed them, and then, with every mass set to 25 u, melted the middle of the stack at 5000 K, held it at 3200 K for 4.5 ps, cooled it to 1400 K in 9 ps and then to 100 K, and relaxed it. r²SCAN at 500 eV (PAW, Γ point, dipole correction) then relaxed it for up to 12 steps, towards 0.12 eV/Å. Atoms tagged 0 stayed where the potentials put them, and those tagged 2 moved as one body. The undoped stacks' and crystalline oxides' values were calculated beforehand in the DFT code, with the same PAW files. A threshold shift is the vacuum step of a blank, which is the same stack with a layer of HfO₂, less this stack's. The blank's layer has as many cations as this one. What HSE06 adds to the blank is taken from a blank with eight. No cell was tested for whether bonds still join the silica to the hafnia.", "check_against_measurements": "At this dose the method failed its check. With La, Al and Y, mean shifts from the blank were 0.37 V off, where predicting no shift gives 0.29, though the three came out in the measured order. From the stack with no layer, which wasn't the check's zero, they were 0.20 V off. The measured values were interpolated or scaled from other doses, and the other elements and quantities are unchecked at this one. No measured shift was compared for Tl.", "limits": "There is no silicon channel, gate metal or fixed charge, and the layer was put at the interface by hand. The potentials have no explicit long-range electrostatics. PET-MAD's energies favour large dipoles more than r²SCAN's do, so it probably exaggerates differences between layers. The slab's free faces can set its gap. The melt's height is fixed by an assumed volume for each oxide, which the added thickness mostly repeats.", "note": "This is one small glass. Its step scatters from glass to glass by 0.6 to 1.2 V, depending on the layer, so only the mean of many is a prediction. A state's shares are as the DFT code divides it among the atoms, and another division would give other shares.", "zero_of_the_shifts": "The blank only adds HfO₂ to HfO₂, which should shift nothing, yet its vacuum step lies 0.41 ± 0.05 V from that of the stack with no layer, for an unknown cause. So the zero of these shifts is unsure by about that much, and those from the blank were mostly more negative than the measured ones.", "threshold_shift_of_all_cells_V": {"mean": -1.462, "standard_error": 0.076, "cells": 119, "mean_from_the_stack_with_no_layer": -1.042}, "r2SCAN": {"vacuum_step_hafnia_less_silica_eV": 1.411, "slab_gap_eV": 2.017, "highest_filled_state_shares": {"Si": 0.0, "O": 0.96, "Hf": 0.04, "Tl": 0.0}, "lowest_empty_state_shares": {"Si": 0.01, "O": 0.24, "Hf": 0.01, "Tl": 0.73}, "threshold_shift_V": -2.116, "largest_force_left_eV_per_angstrom": 0.076, "dopants": {"Tl": {"effective_coordination_number": 2.96, "oxygen_bond_angstrom": 2.529, "share_of_its_oxygens_on_Si": 0.53, "share_of_its_oxygens_on_Hf": 0.47}}, "Si_O_Si_bridges": 46, "oxygens_on_one_Si": 5, "O_O_bonds": 0}, "structure_from_the_learned_potentials": {"cell_angstrom": [10.5, 10.5, 30.0], "elements": "Si Si O O Si O Si O O O O O Si O O O Si O O O O Si O O Si O O O O O Si O O O O O O Si O O Si O O O Si O O O O O O Si O Si O O O Si O Si Si O Si Si Si Si Si O Si O Si O O O O Hf O Hf O O Hf O O Hf Hf Hf O Hf Hf O Hf O O O O O O O O Hf Hf O O O Hf Hf O Hf O O O O O Hf O O Hf Hf O O O Hf O O O O O Hf O O O Hf Hf O O O O Hf Hf Hf O O O O O Tl Tl Tl O Tl Tl Tl O Tl O Tl Tl Tl Tl O Tl O", "tags": "111011001010100101001111001110011000111011100111001000000111101000000110222122221111121121111222212122212212221121122211112111211122212211212121111111111111111111", "positions_angstrom": [[10.017, 8.404, 11.123], [2.334, 4.335, 10.357], [9.916, 9.958, 10.671], [8.092, 8.083, 7.559], [0.2, 2.755, 8.907], [8.946, 8.181, 12.315], [3.524, 4.917, 7.584], [3.116, 3.634, 6.64], [2.618, 8.181, 9.608], [4.098, 6.416, 5.093], [6.021, 2.99, 11.683], [0.769, 2.7, 5.664], [2.408, 7.348, 11.002], [2.774, 8.664, 6.063], [2.64, 6.227, 7.226], [7.724, 1.411, 9.454], [5.498, 5.743, 5.725], [10.134, 1.509, 9.694], [1.29, 6.825, 5.137], [4.812, 10.078, 5.657], [5.041, 9.162, 10.085], [5.074, 3.242, 10.369], [9.588, 7.539, 9.819], [2.952, 0.153, 10.654], [6.309, 0.128, 5.851], [5.06, 5.32, 7.231], [6.253, 8.385, 12.349], [0.828, 3.831, 9.993], [3.216, 4.666, 9.079], [6.863, 2.955, 7.294], [2.055, 2.389, 6.62], [5.226, 2.059, 9.239], [3.91, 7.462, 11.694], [10.346, 6.828, 7.478], [1.585, 2.335, 8.178], [8.13, 5.674, 8.572], [9.093, 1.829, 11.904], [8.792, 0.857, 10.631], [8.0, 3.655, 13.423], [6.619, 6.899, 5.669], [9.282, 2.628, 13.323], [3.51, 3.357, 11.022], [6.298, 6.919, 10.17], [3.594, 10.123, 8.092], [2.75, 7.057, 5.832], [7.795, 4.908, 11.125], [5.768, 4.504, 9.613], [7.61, 10.367, 11.447], [6.418, 1.572, 5.092], [9.166, 7.465, 5.237], [0.215, 3.344, 13.292], [3.431, 10.082, 6.486], [10.021, 4.987, 5.726], [7.791, 7.989, 5.952], [2.642, 0.963, 6.122], [6.151, 4.342, 5.118], [6.517, 0.387, 7.436], [5.38, 7.906, 11.054], [1.031, 8.01, 11.642], [3.524, 9.604, 9.624], [6.926, 4.249, 12.381], [9.66, 3.036, 7.647], [7.029, 5.498, 9.83], [9.029, 7.041, 8.398], [10.364, 6.546, 5.867], [6.956, 3.012, 5.661], [6.589, 1.735, 8.321], [8.534, 3.008, 5.265], [9.867, 3.431, 6.072], [9.139, 1.611, 14.559], [7.678, 9.214, 12.58], [7.341, 9.453, 5.398], [5.944, 7.434, 24.902], [8.336, 9.183, 22.895], [3.136, 0.433, 24.85], [1.315, 6.189, 18.664], [5.615, 2.184, 23.091], [9.753, 0.43, 23.38], [5.943, 0.434, 24.902], [3.087, 9.185, 22.893], [5.841, 5.69, 20.758], [7.226, 9.227, 19.301], [7.075, 0.597, 20.983], [0.368, 2.063, 20.722], [8.373, 0.423, 19.347], [7.088, 9.183, 24.48], [9.934, 7.369, 21.25], [6.122, 2.366, 20.67], [4.502, 7.434, 23.376], [9.977, 9.54, 18.98], [0.422, 9.11, 20.728], [4.904, 5.364, 19.049], [2.284, 0.032, 17.963], [5.615, 5.683, 23.09], [3.086, 2.185, 22.893], [0.694, 0.43, 24.906], [3.086, 5.687, 22.893], [9.897, 1.901, 19.031], [8.384, 3.935, 24.854], [3.313, 4.094, 19.635], [1.839, 5.681, 24.48], [5.943, 3.935, 24.904], [0.364, 9.182, 23.092], [4.558, 9.656, 19.207], [7.089, 5.683, 24.481], [1.839, 2.181, 24.48], [2.076, 5.427, 20.303], [7.088, 2.183, 24.481], [0.694, 3.932, 24.908], [3.134, 3.933, 24.849], [9.932, 5.628, 18.877], [7.461, 6.579, 20.055], [8.336, 2.185, 22.896], [0.792, 9.19, 17.467], [1.559, 8.122, 19.366], [3.136, 7.434, 24.852], [9.752, 7.431, 23.381], [4.503, 3.935, 23.376], [1.685, 0.22, 20.845], [7.131, 2.063, 18.937], [4.661, 3.946, 21.26], [9.032, 5.579, 20.69], [0.364, 5.682, 23.094], [2.041, 2.503, 19.724], [7.23, 4.127, 20.798], [5.092, 7.53, 21.24], [0.363, 2.182, 23.095], [3.238, 0.672, 19.661], [2.543, 4.768, 17.812], [9.72, 0.358, 21.193], [0.696, 7.431, 24.905], [1.84, 9.18, 24.479], [9.752, 3.931, 23.381], [9.498, 8.515, 16.364], [8.385, 7.434, 24.855], [8.385, 0.432, 24.853], [4.606, 0.54, 21.272], [5.848, 9.401, 20.736], [4.503, 0.435, 23.377], [9.005, 10.37, 15.571], [5.614, 9.184, 23.09], [8.124, 0.411, 17.193], [8.336, 5.686, 22.895], [4.534, 2.277, 19.242], [5.905, 5.275, 13.009], [5.721, 1.127, 17.125], [7.598, 7.452, 17.753], [4.15, 7.957, 17.716], [2.104, 5.75, 11.113], [4.68, 4.682, 16.696], [1.315, 0.836, 12.359], [0.401, 10.001, 8.199], [0.476, 0.029, 15.963], [4.91, 0.622, 12.36], [7.725, 9.617, 14.116], [1.978, 4.423, 14.137], [1.347, 2.095, 16.827], [10.269, 6.693, 15.201], [5.909, 6.939, 14.526], [9.995, 3.833, 21.249], [8.622, 3.442, 17.559], [1.429, 7.36, 16.896]]}, "structure_after_r2SCAN": {"cell_angstrom": [10.5, 10.5, 30.0], "elements": "Si Si O O Si O Si O O O O O Si O O O Si O O O O Si O O Si O O O O O Si O O O O O O Si O O Si O O O Si O O O O O O Si O Si O O O Si O Si Si O Si Si Si Si Si O Si O Si O O O O Hf O Hf O O Hf O O Hf Hf Hf O Hf Hf O Hf O O O O O O O O Hf Hf O O O Hf Hf O Hf O O O O O Hf O O Hf Hf O O O Hf O O O O O Hf O O O Hf Hf O O O O Hf Hf Hf O O O O O Tl Tl Tl O Tl Tl Tl O Tl O Tl Tl Tl Tl O Tl O", "tags": "111011001010100101001111001110011000111011100111001000000111101000000110222122221111121121111222212122212212221121122211112111211122212211212121111111111111111111", "positions_angstrom": [[9.992, 8.4, 11.129], [2.324, 4.325, 10.363], [9.874, 9.942, 10.649], [8.092, 8.083, 7.559], [0.196, 2.738, 8.914], [8.914, 8.175, 12.305], [3.524, 4.917, 7.584], [3.116, 3.634, 6.64], [2.587, 8.171, 9.576], [4.098, 6.416, 5.093], [6.027, 2.985, 11.661], [0.769, 2.7, 5.664], [2.376, 7.344, 10.977], [2.774, 8.664, 6.063], [2.64, 6.227, 7.226], [7.698, 1.395, 9.462], [5.498, 5.743, 5.725], [10.105, 1.483, 9.658], [1.29, 6.825, 5.137], [4.812, 10.078, 5.657], [5.005, 9.161, 10.06], [5.073, 3.239, 10.359], [9.582, 7.531, 9.817], [2.868, 0.132, 10.648], [6.309, 0.128, 5.851], [5.06, 5.32, 7.231], [6.216, 8.359, 12.289], [0.819, 3.803, 10.003], [3.181, 4.663, 9.067], [6.863, 2.955, 7.294], [2.055, 2.389, 6.62], [5.217, 2.065, 9.214], [3.882, 7.447, 11.65], [10.346, 6.828, 7.478], [1.585, 2.335, 8.178], [8.13, 5.674, 8.572], [9.102, 1.854, 11.863], [8.775, 0.844, 10.638], [7.986, 3.666, 13.398], [6.619, 6.899, 5.669], [9.212, 2.577, 13.334], [3.514, 3.358, 11.003], [6.27, 6.924, 10.1], [3.594, 10.123, 8.092], [2.75, 7.057, 5.832], [7.785, 4.916, 11.102], [5.754, 4.502, 9.595], [7.6, 10.376, 11.486], [6.418, 1.572, 5.092], [9.166, 7.465, 5.237], [0.192, 3.202, 13.39], [3.431, 10.082, 6.486], [10.021, 4.987, 5.726], [7.791, 7.989, 5.952], [2.642, 0.963, 6.122], [6.151, 4.342, 5.118], [6.517, 0.387, 7.436], [5.347, 7.89, 11.008], [1.009, 8.012, 11.624], [3.484, 9.605, 9.63], [6.912, 4.264, 12.364], [9.66, 3.036, 7.647], [7.013, 5.5, 9.815], [9.029, 7.041, 8.398], [10.364, 6.546, 5.867], [6.956, 3.012, 5.661], [6.589, 1.735, 8.321], [8.534, 3.008, 5.265], [9.867, 3.431, 6.072], [8.952, 1.499, 14.486], [7.624, 9.173, 12.576], [7.341, 9.453, 5.398], [5.681, 7.348, 24.855], [8.073, 9.097, 22.848], [2.873, 0.347, 24.802], [1.095, 6.086, 18.643], [5.352, 2.098, 23.044], [9.49, 0.344, 23.333], [5.68, 0.348, 24.855], [2.824, 9.099, 22.846], [5.618, 5.598, 20.746], [7.039, 9.121, 19.291], [6.847, 0.507, 20.948], [0.158, 1.977, 20.711], [8.166, 0.342, 19.342], [6.825, 9.097, 24.432], [9.689, 7.288, 21.194], [5.899, 2.282, 20.657], [4.239, 7.348, 23.328], [9.778, 9.469, 18.971], [0.21, 9.024, 20.72], [4.663, 5.309, 19.031], [2.077, -0.09, 17.918], [5.352, 5.597, 23.043], [2.823, 2.099, 22.846], [0.431, 0.344, 24.858], [2.823, 5.601, 22.846], [9.694, 1.812, 19.008], [8.121, 3.849, 24.807], [3.08, 3.992, 19.6], [1.576, 5.595, 24.433], [5.68, 3.849, 24.857], [0.101, 9.096, 23.045], [4.372, 9.585, 19.143], [6.826, 5.597, 24.434], [1.576, 2.095, 24.433], [1.816, 5.289, 20.272], [6.825, 2.097, 24.434], [0.431, 3.846, 24.861], [2.872, 3.848, 24.801], [9.715, 5.527, 18.819], [7.23, 6.431, 19.944], [8.073, 2.099, 22.849], [0.556, 9.07, 17.462], [1.338, 8.02, 19.328], [2.873, 7.348, 24.804], [9.489, 7.345, 23.334], [4.24, 3.849, 23.329], [1.465, 0.133, 20.795], [6.911, 1.987, 18.924], [4.421, 3.856, 21.206], [8.819, 5.49, 20.65], [0.101, 5.596, 23.046], [1.819, 2.401, 19.679], [6.993, 4.026, 20.788], [4.885, 7.447, 21.184], [0.1, 2.096, 23.048], [3.024, 0.586, 19.632], [2.344, 4.686, 17.768], [9.496, 0.274, 21.156], [0.433, 7.345, 24.858], [1.578, 9.094, 24.432], [9.489, 3.845, 23.334], [9.225, 8.464, 16.437], [8.122, 7.348, 24.808], [8.122, 0.346, 24.806], [4.368, 0.45, 21.22], [5.624, 9.317, 20.71], [4.24, 0.349, 23.33], [8.808, 10.305, 15.592], [5.351, 9.098, 23.042], [7.924, 0.388, 17.183], [8.073, 5.6, 22.848], [4.313, 2.192, 19.177], [5.888, 5.306, 12.943], [5.51, 1.087, 17.133], [7.239, 7.401, 17.764], [3.868, 7.962, 17.628], [2.067, 5.751, 11.077], [4.585, 4.676, 16.779], [1.274, 0.831, 12.631], [0.457, 10.002, 8.288], [0.275, -0.085, 15.927], [4.923, 0.612, 12.388], [7.578, 9.515, 14.121], [1.686, 4.508, 14.55], [1.189, 1.949, 16.858], [9.765, 6.5, 15.449], [5.625, 6.943, 14.511], [9.761, 3.741, 21.191], [8.412, 3.317, 17.543], [1.16, 7.234, 16.844]]}, "run_times": ["melt and quench of 2 cells with the learned potential PET-MAD, 64 runs (162 atoms): 2,665 to 5,609 s each on 4 vCPUs (AMD EPYC, Intel Xeon).", "r²SCAN relaxation, 119 runs (162 atoms): 107 to 829 s each on 16 vCPUs (AMD EPYC, Intel Xeon).", "HSE06 single point, 4 runs (162 atoms): 426 to 900 s each on 16 vCPUs (AMD EPYC, Intel Xeon)."]}